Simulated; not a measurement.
{"formula": "Mg5SeS4", "space_group": "I4/mmm", "property": "band gap", "method": {"name": "HSE06, without phonons or spin–orbit coupling, but for the values that name the coupling", "program": "dft", "known_error": "In our tests on 150 semiconductors to which it gave 1 to 4 eV, HSE06 missed the measured gap by 0.3 eV on average, and was up to about 1 eV too narrow in ionic ones."}, "notes": ["HSE06's band edges were sought on its k-mesh, at points where the ground state's bands lie at or near their edges, and where its own levels pointed to a narrower gap. So a place that symmetry doesn't fix is usually taken from those bands, and is only rough.", "In our tests on 16 gaps under 4 eV, HSE06 with the coupling was 0.2 eV narrower than measured on average, and it can be 1 eV narrower in an ionic crystal.", "Coordinates of k are in the reciprocal axes of the conventional cell."], "structure": {"cell": {"a": 3.722, "c": 26.273}, "sites": [["Mg", "2a", 0, 0, 0], ["Mg", "4e", 0, 0, 0.2003], ["Mg", "4e", 0, 0, 0.3964], ["Se", "2b", 0, 0, 0.5], ["S", "4e", 0, 0, 0.1018], ["S", "4e", 0, 0, 0.2989]], "relaxed_in": "r²SCAN", "starting_structure": "a calculated one from the Alexandria database"}, "values": {"band_gap_eV": 3.51, "gap_type": "indirect", "valence_top_at": "Γ", "conduction_bottom_at": "zone-boundary point k = (0.5, 0.5, 0)", "least_direct_gap_eV": 3.66, "least_direct_gap_at": "near k = (0, 0, 0.75)", "band_gap_with_spin_orbit_eV": 3.44}, "ground_state": {"method": "r²SCAN", "program": "dft", "energy_above_hull_meV_per_atom": 13, "band_gap_eV": 3.22, "magnetic_order": "none"}, "notes_on_the_results": {"notes": ["The gap with spin–orbit coupling is HSE06's, less the 0.07 eV that the coupling takes from the gap in r²SCAN on this structure."]}, "run_times": {"this_property": ["HSE06 single point with band energies (10 atoms, 25 k-points, bands at 4 k-points): 18 s on 16 vCPUs (AMD EPYC).", "r²SCAN+SOC single point with band energies (10 atoms, 49 k-points, with a search for the band edges): 36 s on 16 vCPUs (AMD EPYC).", "Together these used 14 vCPU-minutes.", "Of these, the runs added for a study of the band edges with spin–orbit coupling used 9.6 vCPU-minutes."]}}